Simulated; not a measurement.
{"material": "amorphous SiO₂", "defect": "Zr in place of Si", "method": "These results are calculated by density functional theory, in the hybrid HSE06 unless a key names another functional. The film is modelled by 6 periodic cells, with no surface, which were chosen from 12 for a low energy, a wide gap and few dangling bonds. First the learned potential PET-MAD-S 1.6 quenched them from the melt at about 80 K/ps, with springs to keep hot anions from pairing. r²SCAN then aged each by keeping whichever of over 100 local disturbances lowered it, and r²SCAN+rVV10 relaxed it to zero stress. Plain r²SCAN then relaxed its atoms once more. Each site is a random Si atom of a cell. The film only relaxes about the defect, and isn't melted or annealed with it, so an impurity that was there during growth may be bonded otherwise. Our plane-wave PAW DFT code relaxed each charge at fixed volume and spin, first in r²SCAN (500 eV) from distorted starts and from the neighbouring charges' structures, and then in HSE06 (450 eV) from the best of those, at the k-point (¼, ¼, ¼), with Γ too for the band edges. Spin–orbit coupling and zero-point motion are left out. Charged cells have Kumagai and Oba's correction, and vertical levels that of Gake et al., both in our own code, with the film's dielectric constants from perturbation theory in r²SCAN, at Γ in one to three of its cells.", "known_error": "In our tests, mostly on vacancies, H and main-group guests in oxides and nitrides, a site's thermodynamic level in HSE06 moved by 0.05 eV in VASP at the same structures (root mean square), by 0.2 in a cell four times as large, and by 0.2 with 60% more starts, which moved a mean of six sites by 0.1. Most hardly moved, and a few by 1 eV or more. Those starts moved HSE06's vertical levels by 0.4 eV, and formation energies in both HSE06 and r²SCAN by 0.2, apart from two sites in Si₃N₄. Where we compared them, HSE06's gaps of such cells lay from about 1.5 eV under measured ones (SiO₂ and AlN) to about 1 over (Nb₂O₅), so whether a level near an edge is in a real film's gap isn't settled.", "check_against_measurements": "In HSE06, eleven vertical levels in amorphous oxides were 0.9 eV from measured absorption, photoemission and detrapping energies (root mean square), which misses our bar of 0.6, though an absorption also has the attraction that these leave out. The error in a change was 1.2 eV, against 2.1 for predicting none. HSE06's thermodynamic levels in two silicate glasses failed against redox potentials in melts: under 80% of pairs were in order, and changes were worse than predicting none. A melt compensates each charge and these cells don't, and the errors follow the defect's charge, by about 1 eV for each unit.", "warnings": ["Some of these results are doubtful; see the notes after them."], "definitions": "A level is the Fermi level at which two relaxed charges are equal in energy, whatever barrier lies between them. A vertical level keeps the atoms of its first charge, and has no attraction between electron and hole. Each method's edges are its own highest filled and lowest empty levels of the same cell with nothing added. They can be tail states, and they and the film's own traps can lie on the miscoordinated atoms that a fast quench leaves. U is the level at which a charge gains an electron less that at which it loses one. It is given only at sites where every carrier is on or beside the defect, and the spin on the Zr changes in both steps with no bond between anions made or broken, so its mean needn't be the difference of the mean levels. A carrier counts as spread if under about half of it lies in a sphere of 15 atoms' volume. So small a cell can't hold a shallow, hydrogen-like state. A state with no unpaired electron is spin-restricted. Each method has its own state of each charge, which is the lowest that it found, except that one with a spread carrier has to be 0.7 eV lower to count, and one with a carrier trapped elsewhere 0.5 eV. Charges that weren't tried can be lower, as the film itself can trap further carriers. A bond is any contact within 0.45 Å of the covalent radii's sum that no third atom bridges at over 80°. Formation energies have the Fermi level at the method's own valence edge, and exchange atoms with ω-Zr and Si. They leave out what the glass itself gained, where undoing the defect shows a gain. If the Zr held all the change, its formal valence would be the charge plus 4.", "charges_tried": ["+1", "0", "−1"], "sites": 6, "levels": [{"charges": "+1/0", "above_valence_edge_in_hse06_ev": {"mean": 0.08, "standard_deviation": 0.24, "sites": 6}, "below_conduction_edge_in_hse06_ev": {"mean": 7.41, "standard_deviation": 0.25, "sites": 6}, "above_valence_edge_by_site_in_hse06_ev": [0.18, 0.1, -0.28, 0.32, 0.3, -0.15], "above_valence_edge_in_r2scan_ev": {"mean": -0.31, "standard_deviation": 0.06, "sites": 2}, "notes_on_hse06": ["At all 6 sites the spin changes on the atoms beside the Zr, and hardly on the Zr itself.", "At 2 of the 6 sites it lies below the valence edge, so charge +1 is at best metastable."]}, {"charges": "0/−1", "above_valence_edge_in_hse06_ev": {"mean": 7.13, "standard_deviation": 0.14, "sites": 6}, "below_conduction_edge_in_hse06_ev": {"mean": 0.36, "standard_deviation": 0.13, "sites": 6}, "above_valence_edge_by_site_in_hse06_ev": [7.21, 6.96, 7.18, 7.24, 6.95, 7.23], "above_valence_edge_in_r2scan_ev": {"mean": 6.16, "standard_deviation": 0.16, "sites": 6}}], "vertical_levels": [{"from_charge": "+1", "to_charge": "0", "above_valence_edge_in_hse06_ev": {"mean": 1.9, "standard_deviation": 0.43, "sites": 6}, "below_conduction_edge_in_hse06_ev": {"mean": 5.59, "standard_deviation": 0.43, "sites": 6}, "above_valence_edge_by_site_in_hse06_ev": [2.14, 2.12, 1.34, 2.28, 2.16, 1.36]}, {"from_charge": "0", "to_charge": "−1", "above_valence_edge_in_hse06_ev": {"mean": 8.28, "sites": 1}, "below_conduction_edge_in_hse06_ev": {"mean": -0.83, "sites": 1}, "above_valence_edge_by_site_in_hse06_ev": [null, null, null, null, 8.28, null], "notes_on_hse06": ["At 5 of the 6 sites there is no value, as a carrier lay away from the defect, the orbital nearest the gap wasn't the defect's, the changed state wasn't found on it, or a calculation failed. The mean leaves such sites out.", "At 1 of the 6 sites it lies within the conduction band."]}, {"from_charge": "−1", "to_charge": "0", "above_valence_edge_in_hse06_ev": {"mean": 5.32, "standard_deviation": 0.57, "sites": 6}, "below_conduction_edge_in_hse06_ev": {"mean": 2.18, "standard_deviation": 0.57, "sites": 6}, "above_valence_edge_by_site_in_hse06_ev": [5.49, 4.47, 5.71, 5.77, 4.73, 5.73]}], "states_in_hse06": [{"charge": "+1", "sites_by_where_its_carriers_lie": {"on or beside the defect": 6}, "sites_where_it_is_the_lowest_of_the_charges_tried_somewhere_in_the_gap": 4, "sites_by_unpaired_electrons": {"1": 6}, "sites_by_element_with_most_spin": {"O": 6}, "spin_on_the_added_Zr_where_the_state_has_unpaired_electrons": {"mean": -0.02, "standard_deviation": 0.01, "sites": 6}, "bonds_of_the_added_Zr": {"O": {"mean_number": 5.0, "mean_length_angstrom": 2.08}}, "formation_energy_in_r2scan_ev": {"mean": -0.72, "standard_deviation": 0.27, "sites": 2}}, {"charge": "0", "sites_where_it_is_the_lowest_of_the_charges_tried_somewhere_in_the_gap": 6, "sites_by_unpaired_electrons": {"0": 6}, "bonds_of_the_added_Zr": {"O": {"mean_number": 4.0, "mean_length_angstrom": 1.94}}, "formation_energy_in_r2scan_ev": {"mean": -0.84, "standard_deviation": 0.38, "sites": 6}}, {"charge": "−1", "sites_by_where_its_carriers_lie": {"on or beside the defect": 6}, "sites_where_it_is_the_lowest_of_the_charges_tried_somewhere_in_the_gap": 6, "sites_by_unpaired_electrons": {"1": 6}, "sites_by_element_with_most_spin": {"Zr": 5, "Si": 1}, "spin_on_the_added_Zr_where_the_state_has_unpaired_electrons": {"mean": 0.55, "standard_deviation": 0.2, "sites": 6}, "bonds_of_the_added_Zr": {"O": {"mean_number": 4.3, "mean_length_angstrom": 2.06}}, "formation_energy_in_r2scan_ev": {"mean": 5.32, "standard_deviation": 0.4, "sites": 6}}], "film": {"cells": 6, "atoms_in_a_cell": {"O": 72, "Si": 36}, "atoms_of_all_its_cells_by_number_of_bonds_in_r2scan": {"O": {"2": 432}, "Si": {"4": 216}}, "density_in_r2scan_rvv10_g_per_cm3": 2.26, "static_dielectric_constant_in_r2scan": 3.8, "electronic_dielectric_constant_in_r2scan": 2.14, "gap_in_hse06_ev": 7.49, "gap_in_r2scan_ev": 6.37, "cells_found_to_trap_one_hole_stably_with_nothing_added_in_hse06": "2 of 6", "cells_found_to_trap_one_electron_stably_with_nothing_added_in_hse06": "1 of 6"}, "notes_on_the_results": {"warnings": ["HSE06 often shares a hole between two O in silica, as at five of our six sites of Al there, where spin resonance finds it on one."]}, "run_times": ["a batch of r²SCAN relaxations in our DFT code, 70 runs (108 atoms): 15 to 629 s each on 16 vCPUs (AMD EPYC, Intel Xeon).", "a batch of r²SCAN single points in our DFT code, 6 runs (108 atoms): 9 to 12 s each on 16 vCPUs (AMD EPYC).", "a batch of HSE06 relaxations in our DFT code, 36 runs (108 atoms): 62 to 1,847 s each on 16 vCPUs (AMD EPYC, Intel Xeon).", "a batch of HSE06 single points in our DFT code, 12 runs (108 atoms): 28 to 774 s each on 16 vCPUs (AMD EPYC)."]}